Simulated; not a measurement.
{"material": "amorphous SiO₂/largely crystalline HfO₂ with an oxide layer of 75% Gd and 25% Ca", "family": "dipole layers between amorphous silica and largely crystalline hafnia", "design": {"dopant": "Gd", "codopant": "Ca", "share": 25}, "added_cations_1e14_per_cm2": {"Ca": 1.81, "Gd": 5.44}, "method": "Learned potentials made this structure. NEP89 quenched the two films, and PET-MAD relaxed them, and then, with every mass set to 25 u, melted the middle of the stack at 5000 K, held it at 3200 K for 4.5 ps, cooled it to 1400 K in 9 ps and then to 100 K, and relaxed it. r²SCAN in VASP at 420 eV (PAW, Γ point, dipole correction) then relaxed it for up to 12 steps, towards 0.12 eV/Å. Atoms tagged 0 stayed where the potentials put them, and those tagged 2 moved as one body. A threshold shift is the vacuum step of a blank, which is the same stack with a layer of HfO₂, less this stack's. The learned potential is poor for open 4f shells, so it melted Y in place of Gd, and only the DFT relaxation tells the two apart. There Gd is trivalent, with its 4f electrons held in the core, so their levels are left out of the gap. Our DFT code has no PAW file of Eu, Gd or Yb with 4f in the core, so VASP calculated these cells. The undoped ones are our DFT code's.", "check_against_measurements": "This method missed its check: for six elements, differences between mean shifts were 0.32 V off, where 0.25 was allowed and predicting no change gives 0.44. That supports a large change's direction, and not its size. The other quantities are unchecked. No measured shift was compared for Ca. Measured with Gd alone, in other stacks: about −0.35 V from a cap of unknown dose, though +0.11 V without the gate's silicon overlayer (Caraveo-Frescas et al., Applied Physics Letters, 2012).", "limits": "There is no silicon channel, gate metal or fixed charge, and the layer was put at the interface by hand. The potentials have no explicit long-range electrostatics. PET-MAD's energies favour large dipoles more than r²SCAN's do, so it probably exaggerates differences between layers. The slab's free faces can set its gap. The melt's height is fixed by an assumed volume for each oxide, which the added thickness mostly repeats.", "note": "This is one small glass. Its step scatters from glass to glass by 0.6 to 1.2 V, depending on the layer, so only the mean of many is a prediction. A state's shares are of its weight inside VASP's PAW spheres, and another division would give other shares.", "zero_of_the_shifts": "The blank only adds HfO₂ to HfO₂, which should shift nothing, yet its vacuum step lies 0.26 ± 0.05 V from that of the stack with no layer, for an unknown cause. So the zero of these shifts is unsure by about that much, and those from the blank were mostly more negative than the measured ones.", "threshold_shift_of_all_cells_V": {"mean": -0.67, "standard_error": 0.079, "cells": 127, "mean_from_the_stack_with_no_layer": -0.409}, "r2SCAN": {"vacuum_step_hafnia_less_silica_eV": -0.5, "slab_gap_eV": 3.647, "highest_filled_state_shares": {"O": 0.91, "Si": 0.0, "Hf": 0.09, "Gd": 0.0, "Ca": 0.0}, "lowest_empty_state_shares": {"O": 0.25, "Si": 0.04, "Hf": 0.08, "Gd": 0.53, "Ca": 0.1}, "threshold_shift_V": -1.885, "largest_force_left_eV_per_angstrom": 0.101, "dopants": {"Ca": {"effective_coordination_number": 4.85, "oxygen_bond_angstrom": 2.383, "share_of_its_oxygens_on_Si": 0.89, "share_of_its_oxygens_on_Hf": 0.0}, "Gd": {"effective_coordination_number": 4.95, "oxygen_bond_angstrom": 2.278, "share_of_its_oxygens_on_Si": 0.58, "share_of_its_oxygens_on_Hf": 0.54}}, "Si_O_Si_bridges": 40, "oxygens_on_one_Si": 16, "O_O_bonds": 0}, "structure_from_the_learned_potentials": {"cell_angstrom": [10.5, 10.5, 29.0], "elements": "O Si Si Si O O O Si O O O Si Si O Si O Si Si Si O Si O O Si O O O Si Si O O O O O Si O O Si O O Si O O O O Si O O Si O O O O Si O Si O O O Si Si O O Si O O O O O O O O Hf O O Hf O O O O Hf O O Hf Hf O Hf O O O Hf O Hf O O O O O Hf O Hf O O O Hf O O Hf O O Hf Hf O O Hf O O O O Hf Hf O O O O Hf O Hf O O Hf O O O Hf O O O Hf O Hf O O Hf Gd O Gd O O O O O O Gd O Gd Ca O Gd Ca O O Gd", "tags": "1110001111100100011011100101100111000101100000110010101100000111001000012121221112122112221111122121211122121111212222112211112222121122222211211111111111111111111", "positions_angstrom": [[4.097, 3.29, 12.466], [4.167, 4.509, 11.447], [6.438, 7.304, 9.101], [1.159, 3.825, 5.943], [6.919, 7.622, 5.958], [6.469, 1.469, 6.18], [10.16, 4.142, 9.912], [9.098, 3.466, 10.954], [5.725, 1.209, 13.152], [6.588, 9.201, 13.026], [0.493, 8.436, 11.883], [8.874, 3.632, 6.268], [10.361, 4.846, 8.443], [9.088, 7.926, 14.583], [3.841, 4.795, 5.746], [1.033, 4.197, 7.529], [7.846, 0.888, 6.857], [8.114, 1.036, 9.95], [4.201, 9.285, 10.048], [4.77, 3.497, 5.347], [7.19, 5.753, 11.503], [7.407, 0.166, 11.13], [8.538, 2.628, 14.474], [8.081, 8.376, 6.842], [1.217, 0.791, 8.179], [8.277, 4.577, 11.791], [1.856, 8.238, 7.36], [9.614, 1.806, 13.572], [0.451, 0.021, 9.342], [8.982, 2.022, 6.561], [10.392, 9.069, 8.812], [5.742, 5.086, 11.821], [5.408, 8.205, 9.943], [3.164, 5.707, 11.765], [2.26, 1.358, 7.077], [3.602, 4.779, 7.346], [3.718, 9.927, 8.57], [6.081, 10.487, 12.197], [2.317, 4.683, 5.154], [7.945, 2.627, 10.159], [1.764, 9.39, 11.587], [7.567, 8.204, 8.402], [1.594, 2.268, 5.928], [10.159, 4.002, 5.316], [4.715, 6.122, 5.425], [6.066, 3.047, 6.23], [9.794, 8.466, 19.47], [4.79, 10.365, 11.121], [0.318, 7.854, 7.836], [0.245, 6.421, 8.609], [9.678, 0.687, 10.044], [8.157, 9.908, 6.301], [1.262, 7.239, 14.86], [4.162, 3.597, 8.288], [9.695, 2.461, 12.061], [10.318, 7.412, 15.6], [7.372, 3.883, 5.706], [3.384, 2.216, 7.889], [7.768, 0.681, 8.443], [3.17, 9.232, 7.194], [5.41, 7.195, 6.435], [4.122, 4.017, 9.853], [7.22, 6.198, 9.957], [1.167, 2.295, 15.555], [5.585, 6.609, 7.95], [2.811, 0.039, 6.3], [2.918, 8.51, 10.727], [9.612, 7.793, 6.715], [8.996, 4.578, 7.591], [4.389, 8.449, 6.503], [5.712, 3.369, 7.802], [2.526, 9.678, 12.958], [4.339, 0.05, 23.417], [1.642, 7.031, 18.323], [5.812, 0.051, 22.032], [3.714, 10.359, 19.77], [3.047, 8.808, 23.79], [8.332, 7.049, 21.838], [4.976, 10.441, 18.011], [2.456, 5.354, 16.637], [0.859, 1.8, 18.536], [8.335, 3.55, 21.839], [10.306, 0.215, 18.972], [4.339, 3.551, 23.42], [6.923, 5.303, 22.324], [2.489, 8.893, 16.847], [0.949, 5.016, 17.842], [5.806, 7.052, 22.03], [0.24, 1.8, 23.84], [0.24, 8.802, 23.843], [5.897, 5.334, 18.447], [7.148, 5.23, 20.194], [8.474, 3.698, 19.6], [7.793, 1.789, 20.048], [1.968, 5.188, 20.056], [3.086, 0.052, 21.832], [5.487, 8.799, 23.845], [2.08, 8.86, 20.133], [9.591, 3.55, 23.42], [7.596, 6.96, 12.447], [1.673, 5.305, 22.318], [1.709, 2.055, 20.319], [9.726, 5.459, 19.379], [2.251, 3.261, 18.105], [1.676, 1.802, 22.317], [0.555, 7.054, 22.027], [2.803, 2.086, 15.471], [6.926, 1.801, 22.325], [4.294, 1.787, 19.776], [10.011, 3.261, 18.373], [6.114, 8.775, 18.097], [8.565, 7.002, 19.736], [5.811, 3.552, 22.033], [7.483, 4.072, 17.88], [1.676, 8.803, 22.316], [0.56, 0.052, 22.027], [0.238, 5.302, 23.843], [5.485, 5.302, 23.846], [7.192, 8.834, 20.143], [3.41, 3.61, 19.774], [9.589, 7.051, 23.42], [8.337, 0.045, 21.84], [4.611, 8.519, 19.693], [7.727, 10.153, 17.9], [4.514, 5.419, 19.945], [8.516, 10.371, 19.71], [3.084, 3.553, 21.836], [9.594, 0.048, 23.419], [8.298, 5.303, 23.794], [8.3, 1.803, 23.795], [1.05, 9.079, 18.261], [3.044, 5.307, 23.789], [0.493, 1.182, 16.539], [7.007, 5.158, 14.937], [6.925, 8.801, 22.323], [3.08, 7.06, 21.834], [0.559, 3.553, 22.028], [3.048, 1.804, 23.789], [4.336, 7.053, 23.418], [5.488, 1.801, 23.846], [3.191, 6.998, 19.709], [2.384, 0.362, 18.357], [8.298, 8.8, 23.796], [3.112, 7.14, 16.314], [8.688, 4.268, 16.012], [4.67, 6.929, 17.667], [8.87, 8.832, 12.524], [10.234, 8.689, 16.651], [4.805, 3.706, 18.041], [7.247, 6.968, 18.217], [0.493, 3.721, 15.981], [9.987, 6.069, 16.484], [1.489, 0.116, 10.589], [4.023, 1.804, 17.318], [0.69, 1.954, 14.006], [6.434, 7.226, 14.474], [3.28, 1.394, 13.251], [4.176, 7.161, 14.561], [2.604, 7.268, 13.08], [6.346, 3.384, 13.48], [9.195, 0.219, 13.682], [6.672, 8.678, 16.08], [8.528, 9.866, 15.891]]}, "structure_after_r2SCAN": {"cell_angstrom": [10.5, 10.5, 29.0], "elements": "O Si Si Si O O O Si O O O Si Si O Si O Si Si Si O Si O O Si O O O Si Si O O O O O Si O O Si O O Si O O O O Si O O Si O O O O Si O Si O O O Si Si O O Si O O O O O O O O Hf O O Hf O O O O Hf O O Hf Hf O Hf O O O Hf O Hf O O O O O Hf O Hf O O O Hf O O Hf O O Hf Hf O O Hf O O O O Hf Hf O O O O Hf O Hf O O Hf O O O Hf O O O Hf O Hf O O Hf Gd O Gd O O O O O O Gd O Gd Ca O Gd Ca O O Gd", "tags": "1110001111100100011011100101100111000101100000110010101100000111001000012121221112122112221111122121211122121111212222112211112222121122222211211111111111111111111", "positions_angstrom": [[4.135, 3.301, 12.455], [4.168, 4.511, 11.427], [6.442, 7.303, 9.1], [1.159, 3.825, 5.943], [6.919, 7.622, 5.958], [6.469, 1.469, 6.18], [10.177, 4.177, 9.915], [9.093, 3.502, 10.924], [5.734, 1.239, 13.157], [6.587, 9.224, 12.953], [0.547, 8.419, 11.836], [8.874, 3.632, 6.268], [10.361, 4.846, 8.443], [9.145, 8.001, 14.528], [3.841, 4.795, 5.746], [1.033, 4.197, 7.529], [7.846, 0.888, 6.857], [8.122, 1.071, 9.935], [4.23, 9.308, 10.04], [4.77, 3.497, 5.347], [7.181, 5.774, 11.492], [7.387, 0.251, 11.113], [8.561, 2.637, 14.421], [8.081, 8.376, 6.842], [1.217, 0.791, 8.179], [8.247, 4.578, 11.777], [1.856, 8.238, 7.36], [9.641, 1.842, 13.501], [0.45, 0.023, 9.341], [8.982, 2.022, 6.561], [10.392, 9.069, 8.812], [5.722, 5.139, 11.795], [5.437, 8.227, 9.944], [3.124, 5.676, 11.697], [2.26, 1.358, 7.077], [3.602, 4.779, 7.346], [3.718, 9.927, 8.57], [6.082, 10.535, 12.176], [2.317, 4.683, 5.154], [7.976, 2.67, 10.084], [1.798, 9.401, 11.568], [7.567, 8.204, 8.402], [1.594, 2.268, 5.928], [10.159, 4.002, 5.316], [4.715, 6.122, 5.425], [6.066, 3.047, 6.23], [9.894, 8.597, 19.308], [4.801, 10.417, 11.087], [0.318, 7.854, 7.836], [0.245, 6.421, 8.609], [9.675, 0.675, 10.044], [8.157, 9.908, 6.301], [1.299, 7.331, 14.833], [4.162, 3.597, 8.288], [9.71, 2.492, 11.998], [10.361, 7.517, 15.566], [7.372, 3.883, 5.706], [3.384, 2.216, 7.889], [7.768, 0.681, 8.443], [3.17, 9.232, 7.194], [5.41, 7.195, 6.435], [4.135, 3.996, 9.846], [7.233, 6.193, 9.937], [1.187, 2.379, 15.469], [5.585, 6.609, 7.95], [2.811, 0.039, 6.3], [2.959, 8.525, 10.718], [9.612, 7.793, 6.715], [8.996, 4.578, 7.591], [4.389, 8.449, 6.503], [5.712, 3.369, 7.802], [2.549, 9.722, 12.932], [4.536, 0.198, 23.288], [1.784, 7.181, 18.214], [6.008, 0.199, 21.903], [3.826, 10.508, 19.637], [3.243, 8.955, 23.66], [8.528, 7.197, 21.709], [5.067, 10.547, 17.898], [2.503, 5.476, 16.53], [0.98, 1.939, 18.451], [8.531, 3.698, 21.71], [10.448, 0.364, 18.945], [4.536, 3.698, 23.291], [7.12, 5.451, 22.195], [2.525, 9.052, 16.716], [1.059, 5.146, 17.782], [6.003, 7.199, 21.901], [0.437, 1.948, 23.711], [0.436, 8.949, 23.714], [6.005, 5.476, 18.356], [7.286, 5.382, 20.084], [8.605, 3.848, 19.509], [7.938, 1.933, 19.949], [2.12, 5.33, 19.921], [3.282, 0.199, 21.703], [5.684, 8.947, 23.716], [2.225, 9.005, 20.005], [9.788, 3.698, 23.292], [7.611, 6.981, 12.418], [1.869, 5.452, 22.189], [1.877, 2.199, 20.199], [9.838, 5.606, 19.305], [2.359, 3.387, 17.993], [1.873, 1.95, 22.188], [0.752, 7.201, 21.898], [2.813, 2.154, 15.382], [7.123, 1.948, 22.196], [4.421, 1.928, 19.61], [10.142, 3.413, 18.297], [6.224, 8.925, 18.022], [8.67, 7.145, 19.612], [6.008, 3.699, 21.904], [7.578, 4.195, 17.82], [1.872, 8.951, 22.187], [0.757, 0.2, 21.898], [0.434, 5.45, 23.714], [5.681, 5.45, 23.717], [7.338, 8.967, 20.036], [3.544, 3.748, 19.643], [9.786, 7.199, 23.291], [8.534, 0.192, 21.711], [4.742, 8.671, 19.598], [7.81, 10.317, 17.823], [4.648, 5.561, 19.844], [8.644, 10.516, 19.603], [3.28, 3.701, 21.707], [9.79, 0.196, 23.29], [8.494, 5.451, 23.665], [8.497, 1.951, 23.666], [1.152, 9.227, 18.166], [3.24, 5.454, 23.66], [0.483, 1.302, 16.475], [7.035, 5.199, 14.877], [7.121, 8.949, 22.194], [3.276, 7.208, 21.705], [0.755, 3.701, 21.899], [3.244, 1.951, 23.66], [4.533, 7.2, 23.289], [5.684, 1.948, 23.717], [3.347, 7.145, 19.59], [2.485, 0.516, 18.234], [8.494, 8.948, 23.667], [3.152, 7.276, 16.273], [8.767, 4.338, 15.952], [4.728, 7.06, 17.595], [8.91, 8.844, 12.45], [10.3, 8.809, 16.587], [4.896, 3.884, 17.92], [7.326, 7.106, 18.106], [0.562, 3.826, 15.858], [10.045, 6.178, 16.453], [1.5, 0.123, 10.574], [4.145, 1.937, 17.181], [0.714, 1.997, 13.926], [6.45, 7.31, 14.454], [3.269, 1.413, 13.234], [4.201, 7.244, 14.52], [2.606, 7.252, 13.047], [6.36, 3.432, 13.457], [9.231, 0.262, 13.567], [6.742, 8.831, 16.012], [8.62, 10.036, 15.806]]}, "run_times": ["melt and quench of 2 cells with the learned potential PET-MAD, 64 runs (163 atoms): 2,271 to 5,568 s each on 4 vCPUs (AMD EPYC, Intel Xeon).", "r²SCAN relaxation in VASP, 127 runs (163 atoms): 936 to 10,244 s each on 16 vCPUs (AMD EPYC, Intel Xeon).", "HSE06 single point in VASP, 4 runs (163 atoms): 1,462 to 2,427 s each on 16 vCPUs (AMD EPYC, Intel Xeon)."]}